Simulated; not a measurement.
{"formula": "LaPdF6", "space_group": "P-1", "property": "magnetic ground state among collinear orders", "method": {"name": "r²SCAN", "program": "dft", "known_error": "On insulators without a U in our tests, it told rightly whether a magnet has a net moment or is an antiferromagnet in 124 of 135, missed measured ordered moments by 0.4 μB on average, and gave an order to 9 of 22 that really have none. Its competing phases and elements may have used any of our builds. Put on one zero, their energies agreed within 0.13 meV per atom in nine of ten, but about one magnetic run in fifty ended in another state."}, "notes": ["The moments are spins alone, and a site's is that within a sphere whose radius is about 0.4 of its atom's shortest bond.", "A label such as F3 counts that element's sites, in the structure's order."], "caution": "Some of these results are doubtful; see the notes after them.", "structure": {"cell": {"a": 4.288, "b": 4.801, "c": 5.583, "alpha": 80.09, "beta": 73.48, "gamma": 89.87}, "sites": [["La", "1a", 0, 0, 0], ["Pd", "1h", 0.5, 0.5, 0.5], ["F", "2i", 0.1421, 0.6061, 0.772], ["F", "2i", 0.2223, 0.1691, 0.5341], ["F", "2i", 0.4336, 0.7698, 0.1549]], "relaxed_in": "r²SCAN", "starting_structure": "a calculated one from the Alexandria database"}, "values": {"magnetic_order": "antiferromagnetic", "kind_of_order_is_decided_in_this_method": true, "net_moment_μB_per_formula_unit": 0.0, "site_moments_μB": {"Pd": [0.62, -0.62], "F3": [0.1, -0.1]}, "list_of_orders": [{"order": "the ground state's order (spins opposed in none of the Pd–Pd pairs at 4.29 Å, none at 4.80 Å and all at 5.58 Å)", "energy_meV_per_magnetic_atom": -4.3}, {"order": "spins opposed in none of the Pd–Pd pairs at 4.29 Å, all at 4.80 Å and none at 5.58 Å", "energy_meV_per_magnetic_atom": -4.1}, {"order": "spins opposed in all of the Pd–Pd pairs at 4.29 Å, all at 4.80 Å and none at 5.58 Å", "energy_meV_per_magnetic_atom": -3.9}, {"order": "spins opposed in all of the Pd–Pd pairs at 4.29 Å, none at 4.80 Å and all at 5.58 Å", "energy_meV_per_magnetic_atom": -3.8}, {"order": "parallel spins", "energy_meV_per_magnetic_atom": 0}]}, "ground_state": {"method": "r²SCAN", "program": "dft", "energy_above_hull_meV_per_atom": 75}, "notes_on_the_results": {"notes": ["By their coarse meshes of k-points, the list's energies can be several meV off.", "The crystal's relaxation moved far from the starting structure.", "Spins are parallel out to 4.80 Å, and opposed in all of the Pd–Pd pairs at 5.58 Å and in all at 6.00 Å. The spins form alternating (001) layers, 5.3 Å apart.", "This is the lowest state found from 13 collinear starts. The list's distances and energies, per Pd, are from rougher runs with fewer k-points, on the structure relaxed from parallel spins. With the full k-points, and relaxed only where that promised a gain, this state lies 4.3 meV per Pd below parallel spins. Relaxing this order promised next to no gain, so its structure is the one to which the parallel start relaxed. The list leaves out further states, from −0.6 up.", "Without a U, the gap in r²SCAN of a compound with moments on an open d shell can be several times too narrow."]}}